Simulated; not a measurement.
{"material": "amorphous SiO₂/largely crystalline HfO₂ with an oxide layer of 75% Dy and 25% Sn", "family": "dipole layers between amorphous silica and largely crystalline hafnia", "design": {"dopant": "Dy", "codopant": "Sn", "share": 25}, "added_cations_1e14_per_cm2": {"Dy": 5.44, "Sn": 1.81}, "method": "Learned potentials made this structure. NEP89 quenched the two films, and PET-MAD relaxed them, and then, with every mass set to 25 u, melted the middle of the stack at 5000 K, held it at 3200 K for 4.5 ps, cooled it to 1400 K in 9 ps and then to 100 K, and relaxed it. r²SCAN in our DFT code at 500 eV (PAW, Γ point, dipole correction) then relaxed it for up to 12 steps, towards 0.12 eV/Å. Atoms tagged 0 stayed where the potentials put them, and those tagged 2 moved as one body. The undoped stacks' and crystalline oxides' values were calculated beforehand in our DFT code, with the same PAW files. A threshold shift is the vacuum step of a blank, which is the same stack with a layer of HfO₂, less this stack's. The learned potential is poor for open 4f shells, so it melted Y in place of Dy, and only the DFT relaxation tells the two apart. There Dy is trivalent, with its 4f electrons held in the core, so their levels are left out of the gap.", "check_against_measurements": "This method missed its check: for six elements, differences between mean shifts were 0.32 V off, where 0.25 was allowed and predicting no change gives 0.44. That supports a large change's direction, and not its size. The other quantities are unchecked. Measured with Dy alone, in other stacks: about −0.25 V from a 1 nm cap, of which an unknown share reached the interface (Van Elshocht et al., Journal of Vacuum Science and Technology B 27, 209, 2009). No measured shift was compared for Sn.", "limits": "There is no silicon channel, gate metal or fixed charge, and the layer was put at the interface by hand. The potentials have no explicit long-range electrostatics. PET-MAD's energies favour large dipoles more than r²SCAN's do, so it probably exaggerates differences between layers. The slab's free faces can set its gap. The melt's height is fixed by an assumed volume for each oxide, which the added thickness mostly repeats.", "note": "This is one small glass. Its step scatters from glass to glass by 0.6 to 1.2 V, depending on the layer, so only the mean of many is a prediction. A state's shares are as our DFT code divides it among the atoms, and another division would give other shares.", "caution": "Some of these results are doubtful; see the notes after them.", "zero_of_the_shifts": "The blank only adds HfO₂ to HfO₂, which should shift nothing, yet its vacuum step lies 0.26 ± 0.05 V from that of the stack with no layer, for an unknown cause. So the zero of these shifts is unsure by about that much, and those from the blank were mostly more negative than the measured ones. This layer's mean shift is negative from the blank and positive from the stack with no layer, so the calculation doesn't show which way it moves a threshold.", "threshold_shift_of_all_cells_V": {"mean": -0.245, "standard_error": 0.073, "cells": 123, "mean_from_the_stack_with_no_layer": 0.01}, "r2SCAN": {"vacuum_step_hafnia_less_silica_eV": -1.653, "slab_gap_eV": 3.25, "highest_filled_state_shares": {"O": 0.95, "Si": 0.01, "Hf": 0.03, "Dy": 0.01, "Sn": 0.0}, "lowest_empty_state_shares": {"O": 0.57, "Si": 0.04, "Hf": 0.03, "Dy": 0.02, "Sn": 0.34}, "threshold_shift_V": 0.009, "largest_force_left_eV_per_angstrom": 0.093, "dopants": {"Dy": {"effective_coordination_number": 5.59, "oxygen_bond_angstrom": 2.258, "share_of_its_oxygens_on_Si": 0.38, "share_of_its_oxygens_on_Hf": 0.66}, "Sn": {"effective_coordination_number": 3.99, "oxygen_bond_angstrom": 1.969, "share_of_its_oxygens_on_Si": 0.38, "share_of_its_oxygens_on_Hf": 0.38}}, "Si_O_Si_bridges": 41, "oxygens_on_one_Si": 14, "O_O_bonds": 0}, "structure_from_the_learned_potentials": {"cell_angstrom": [10.5, 10.5, 29.0], "elements": "O O O O O O Si Si Si O O O Si O Si Si Si Si O O O O O Si O O O Si O O Si O O O Si O O O Si O O Si O O O O O Si Si O Si O O O O O Si O O Si O Si O Si Si Si O O Si O O O O Hf Hf O Hf Hf O O Hf O O O Hf O O O O O O O Hf O Hf O O O O O Hf Hf O O O Hf Hf Hf O Hf O Hf O O O Hf O Hf O O O O O Hf O O O O O Hf O O Hf O Hf O O O Hf O O Hf Hf O Dy O Sn O O Dy Dy O Dy O O O O O Sn O Dy Dy O O O", "tags": "110011000000110100011000011101011011011011000001000010111000010101010111122221121222212121222121212221222112111121121212212111122212111111112212111111111111111111111", "positions_angstrom": [[8.617, 3.899, 11.829], [3.171, 5.666, 10.708], [2.245, 6.961, 5.83], [9.739, 0.756, 5.043], [0.827, 1.3, 10.896], [6.713, 10.185, 10.251], [4.377, 3.445, 6.611], [8.325, 4.834, 6.391], [2.793, 5.748, 6.758], [3.972, 4.904, 5.979], [1.731, 2.239, 8.681], [9.006, 8.667, 5.371], [7.747, 8.4, 14.075], [4.958, 9.872, 12.207], [6.05, 4.673, 8.619], [6.584, 10.244, 11.861], [5.438, 9.182, 6.447], [8.047, 7.608, 6.168], [8.058, 1.578, 6.814], [1.384, 3.852, 10.733], [4.053, 8.037, 10.307], [2.16, 9.079, 7.58], [0.265, 2.458, 6.62], [9.608, 6.411, 8.402], [4.755, 3.789, 8.171], [7.186, 4.024, 9.623], [8.853, 9.469, 20.224], [0.833, 10.19, 11.122], [3.973, 8.956, 5.772], [9.988, 1.979, 14.018], [6.451, 1.424, 6.691], [6.971, 0.924, 15.286], [3.214, 3.786, 12.639], [10.213, 9.863, 7.25], [8.707, 4.194, 10.218], [9.734, 3.056, 9.606], [1.187, 9.284, 5.173], [5.477, 5.988, 9.374], [2.247, 4.776, 11.735], [9.506, 5.06, 7.504], [9.28, 5.736, 9.88], [2.109, 8.189, 15.41], [5.422, 9.258, 8.09], [1.712, 4.614, 7.23], [3.032, 2.526, 6.497], [6.487, 8.022, 6.041], [5.645, 2.652, 5.979], [3.959, 6.552, 9.607], [9.346, 2.083, 5.954], [3.34, 6.514, 8.07], [2.411, 8.58, 6.044], [6.914, 4.845, 7.238], [8.702, 9.458, 14.982], [8.411, 7.38, 7.777], [0.512, 9.461, 9.706], [6.893, 1.243, 12.426], [0.776, 2.602, 9.968], [0.404, 7.352, 8.173], [8.251, 6.157, 5.454], [1.647, 2.975, 7.252], [6.047, 0.08, 5.888], [3.825, 9.495, 10.985], [5.942, 1.275, 8.224], [8.066, 0.039, 16.067], [10.173, 9.781, 5.629], [5.582, 10.49, 9.106], [8.738, 3.546, 5.47], [4.176, 0.143, 9.889], [0.667, 8.96, 8.194], [7.685, 9.95, 17.579], [2.352, 9.698, 11.548], [7.427, 9.142, 12.65], [8.805, 1.68, 20.061], [2.008, 4.425, 22.425], [9.005, 4.419, 22.431], [0.256, 0.284, 22.133], [0.262, 7.008, 23.526], [5.356, 5.594, 18.599], [5.628, 6.883, 20.221], [7.259, 5.534, 22.146], [7.213, 8.093, 19.767], [7.259, 0.285, 22.14], [5.511, 5.865, 23.957], [0.241, 3.005, 21.942], [3.758, 1.756, 23.526], [9.022, 4.259, 20.213], [2.006, 0.616, 23.943], [3.281, 6.239, 19.317], [5.505, 3.053, 23.91], [2.018, 9.048, 20.207], [2.016, 8.308, 23.889], [3.775, 8.258, 21.937], [0.252, 1.757, 23.525], [3.584, 1.206, 18.722], [3.766, 7.011, 23.525], [4.588, 2.408, 15.003], [9.012, 8.306, 23.903], [3.932, 4.045, 18.125], [2.012, 5.869, 23.949], [2.0, 3.055, 23.892], [5.512, 9.67, 22.421], [9.932, 3.097, 15.938], [9.008, 0.61, 23.951], [3.761, 0.285, 22.131], [5.516, 8.307, 23.901], [7.272, 2.965, 19.663], [5.394, 0.367, 18.583], [5.511, 4.42, 22.434], [0.657, 1.28, 18.903], [3.885, 2.92, 19.817], [2.536, 0.798, 14.065], [5.138, 8.104, 16.535], [5.503, 0.61, 23.948], [0.016, 9.318, 18.321], [2.035, 3.696, 20.349], [7.255, 1.757, 23.533], [1.082, 8.214, 14.161], [9.007, 9.67, 22.424], [9.466, 0.86, 16.444], [9.014, 5.863, 23.955], [3.766, 3.006, 21.944], [0.75, 6.626, 18.653], [3.763, 5.532, 22.141], [9.3, 0.414, 18.613], [5.587, 9.48, 20.13], [5.506, 4.232, 20.259], [1.65, 9.564, 16.166], [8.999, 3.054, 23.908], [7.254, 3.003, 21.948], [2.01, 9.674, 22.417], [8.818, 6.951, 19.611], [0.258, 5.531, 22.14], [3.857, 7.985, 19.947], [5.05, 10.253, 16.644], [0.054, 8.052, 19.808], [5.613, 1.738, 20.147], [1.428, 3.288, 15.549], [6.504, 7.412, 17.941], [2.257, 5.539, 17.726], [3.867, 8.816, 18.164], [0.256, 8.256, 21.94], [7.264, 7.01, 23.532], [0.168, 3.035, 19.712], [7.265, 8.255, 21.943], [9.275, 5.347, 18.113], [9.161, 3.019, 17.844], [8.286, 2.469, 13.149], [8.555, 7.069, 13.899], [6.669, 1.834, 17.975], [6.317, 2.973, 16.202], [2.043, 10.215, 18.163], [7.982, 3.41, 14.878], [4.677, 0.122, 14.572], [1.795, 6.724, 16.095], [9.757, 5.074, 15.972], [3.682, 8.434, 15.071], [4.377, 6.255, 16.892], [10.343, 9.921, 12.321], [2.775, 2.749, 14.24], [0.829, 4.169, 18.112], [0.404, 10.384, 14.326], [0.019, 6.303, 14.242], [1.263, 5.542, 12.719], [6.966, 4.509, 18.046], [6.361, 8.403, 14.942]]}, "structure_after_r2SCAN": {"cell_angstrom": [10.5, 10.5, 29.0], "elements": "O O O O O O Si Si Si O O O Si O Si Si Si Si O O O O O Si O O O Si O O Si O O O Si O O O Si O O Si O O O O O Si Si O Si O O O O O Si O O Si O Si O Si Si Si O O Si O O O O Hf Hf O Hf Hf O O Hf O O O Hf O O O O O O O Hf O Hf O O O O O Hf Hf O O O Hf Hf Hf O Hf O Hf O O O Hf O Hf O O O O O Hf O O O O O Hf O O Hf O Hf O O O Hf O O Hf Hf O Dy O Sn O O Dy Dy O Dy O O O O O Sn O Dy Dy O O O", "tags": "110011000000110100011000011101011011011011000001000010111000010101010111122221121222212121222121212221222112111121121212212111122212111111112212111111111111111111111", "positions_angstrom": [[8.705, 3.917, 11.784], [3.243, 5.636, 10.694], [2.245, 6.961, 5.83], [9.739, 0.756, 5.043], [0.822, 1.369, 10.898], [6.66, 10.15, 10.193], [4.377, 3.445, 6.611], [8.325, 4.834, 6.391], [2.793, 5.748, 6.758], [3.972, 4.904, 5.979], [1.731, 2.239, 8.681], [9.006, 8.667, 5.371], [7.537, 8.094, 13.829], [4.906, 9.933, 12.151], [6.05, 4.673, 8.619], [6.565, 10.189, 11.795], [5.438, 9.182, 6.447], [8.047, 7.608, 6.168], [8.058, 1.578, 6.814], [1.344, 3.941, 10.616], [3.992, 8.056, 10.29], [2.16, 9.079, 7.58], [0.265, 2.458, 6.62], [9.608, 6.411, 8.402], [4.755, 3.789, 8.171], [7.183, 4.03, 9.627], [8.376, 9.205, 19.922], [0.798, 10.258, 11.098], [3.973, 8.956, 5.772], [10.105, 2.037, 13.953], [6.451, 1.424, 6.691], [6.679, 0.58, 15.019], [3.158, 3.665, 12.534], [10.213, 9.863, 7.25], [8.719, 4.202, 10.169], [9.714, 3.048, 9.537], [1.187, 9.284, 5.173], [5.498, 6.014, 9.346], [2.27, 4.747, 11.663], [9.506, 5.06, 7.504], [9.284, 5.744, 9.871], [1.832, 8.047, 15.103], [5.422, 9.258, 8.09], [1.712, 4.614, 7.23], [3.032, 2.526, 6.497], [6.487, 8.022, 6.041], [5.645, 2.652, 5.979], [3.976, 6.561, 9.594], [9.346, 2.083, 5.954], [3.34, 6.514, 8.07], [2.411, 8.58, 6.044], [6.914, 4.845, 7.238], [8.495, 9.142, 14.734], [8.411, 7.38, 7.777], [0.535, 9.502, 9.688], [7.058, 1.15, 12.292], [0.76, 2.638, 9.93], [0.404, 7.352, 8.173], [8.251, 6.157, 5.454], [1.647, 2.975, 7.252], [6.047, 0.08, 5.888], [3.767, 9.524, 10.943], [5.942, 1.275, 8.224], [7.786, -0.3, 15.781], [10.173, 9.781, 5.629], [5.537, 10.498, 9.083], [8.738, 3.546, 5.47], [4.112, 0.16, 9.835], [0.667, 8.96, 8.194], [7.395, 9.517, 17.235], [2.313, 9.762, 11.564], [7.267, 8.932, 12.458], [8.383, 1.45, 19.76], [1.508, 4.144, 22.103], [8.505, 4.137, 22.109], [-0.244, 0.002, 21.812], [-0.239, 6.727, 23.204], [4.854, 5.325, 18.249], [5.136, 6.626, 19.858], [6.759, 5.252, 21.824], [6.748, 7.83, 19.446], [6.759, 0.003, 21.818], [5.01, 5.583, 23.636], [-0.26, 2.724, 21.62], [3.257, 1.474, 23.204], [8.516, 4.006, 19.897], [1.506, 0.334, 23.621], [2.772, 6.006, 18.882], [5.004, 2.772, 23.589], [1.536, 8.738, 19.899], [1.516, 8.027, 23.568], [3.275, 7.976, 21.616], [-0.248, 1.475, 23.203], [3.09, 0.992, 18.381], [3.266, 6.729, 23.204], [4.435, 2.278, 14.903], [8.512, 8.024, 23.581], [3.402, 3.808, 17.805], [1.512, 5.587, 23.627], [1.499, 2.774, 23.57], [5.011, 9.389, 22.1], [9.831, 3.057, 15.879], [8.508, 0.329, 23.629], [3.26, 0.003, 21.81], [5.016, 8.025, 23.579], [6.773, 2.672, 19.393], [4.879, 0.09, 18.334], [5.01, 4.138, 22.112], [0.156, 1.032, 18.556], [3.361, 2.7, 19.487], [2.239, 0.865, 14.134], [4.842, 7.85, 16.204], [5.002, 0.329, 23.627], [-0.426, 9.012, 18.035], [1.513, 3.467, 20.022], [6.755, 1.475, 23.211], [0.79, 8.134, 13.877], [8.507, 9.388, 22.102], [9.132, 0.597, 16.183], [8.514, 5.582, 23.633], [3.265, 2.724, 21.623], [0.223, 6.255, 18.32], [3.263, 5.251, 21.819], [8.815, 0.096, 18.352], [5.146, 9.229, 19.862], [4.978, 3.983, 19.947], [1.407, 9.392, 15.926], [8.498, 2.772, 23.587], [6.753, 2.722, 21.626], [1.509, 9.393, 22.096], [8.343, 6.679, 19.407], [-0.243, 5.25, 21.818], [3.375, 7.678, 19.621], [4.787, 9.958, 16.387], [-0.392, 7.714, 19.481], [5.078, 1.507, 19.832], [1.434, 3.696, 15.478], [6.156, 7.046, 17.627], [1.77, 5.196, 17.26], [3.51, 8.642, 17.914], [-0.245, 7.974, 21.618], [6.763, 6.729, 23.211], [-0.355, 2.764, 19.414], [6.765, 7.973, 21.621], [8.683, 5.146, 17.843], [8.603, 2.871, 17.476], [8.412, 2.4, 12.978], [8.331, 6.769, 13.56], [6.409, 1.369, 17.794], [6.291, 2.618, 15.996], [1.579, 9.951, 17.954], [7.897, 3.176, 14.697], [4.337, 0.038, 14.402], [1.436, 6.623, 15.806], [9.494, 4.98, 15.763], [3.404, 8.272, 14.754], [3.969, 6.046, 16.548], [10.2, 10.022, 12.204], [2.642, 2.799, 14.21], [0.314, 3.785, 17.732], [0.143, 10.306, 14.266], [-0.173, 6.153, 14.01], [1.315, 5.523, 12.657], [6.442, 4.162, 17.772], [6.164, 8.009, 14.704]]}, "notes_on_the_results": {"known_limit": "Where our DFT code holds a lanthanide's 4f shell in the core, it uses pslibrary's PAW files with an added f projector. That projector was set by agreement with VASP, so a repeat in VASP isn't wholly independent. "}, "run_times": ["melt and quench of 2 cells with the learned potential PET-MAD, 64 runs (165 atoms): 2,145 to 5,283 s each on 4 vCPUs (AMD EPYC, Intel Xeon).", "r²SCAN relaxation in our DFT code, 126 runs (165 atoms): 118 to 1,327 s each on 16 vCPUs (AMD EPYC, Intel Xeon).", "HSE06 single point in our DFT code, 4 runs (165 atoms): 868 to 1,175 s each on 16 vCPUs (AMD EPYC, Intel Xeon)."]}